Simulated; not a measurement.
{"formula": "ZnMnSnO4", "space_group": "P4_122", "property": "electronic permittivity and Born charges", "method": {"name": "HSE06 perturbation theory, with the ions held, on the structure from r²SCAN+U (U = 1.7 eV on Mn), in its magnetic order", "program": "dft", "known_error": "In our tests of HSE06 on 15 magnetic insulators, beside four in which it gave no value or didn't finish, the electronic permittivity was typically 6% from the measured one, and no crystal's mean error was much over 10%, except in two compounds of Eu, whose values were 20 and 51% too high."}, "notes": ["The indices and the reflectance, at normal incidence, hold well below the gap and above the vibrations, and the polarisability is by Clausius and Mossotti's relation. A single permittivity is a mean over directions, and the single index and the reflectance follow from the mean electronic permittivity. The principal indices are listed lowest first, and the birefringence is their spread.", "Tensors have x along a and y in the plane of a and b, and a Born tensor is that of the atom at its site's listed position, with a row for each direction of the field. An element's sites are numbered in the structure's order.", "The structure's stability wasn't tested in HSE06.", "The values leave out spin–orbit coupling.", "The remaining notes are on the crystal's structure and ground state.", "In our tests on oxides of divalent Mn or Ni, the gap in r²SCAN with a U was mostly too narrow, by up to 1.8 eV.", "r²SCAN+U can choose the wrong magnetic order, or give one to a crystal that really has none."], "caution": "Some of these results are doubtful; see the notes after them.", "values": {"electronic_permittivity": 3.82, "refractive_index": 1.96, "principal_refractive_indices": [1.955, 1.956, 1.956], "birefringence": 0.002, "reflectance_below_the_gap": 0.105, "electronic_polarisability_Å3_per_formula_unit": 9.82, "electronic_permittivity_tensor": [[3.83, 0, 0], [0, 3.83, 0], [0, 0, 3.82]], "born_charges_e": [{"site": "Zn", "mean": 2.25, "tensor": [[2.55, 0, -0.35], [0, 1.93, 0], [-0.27, 0, 2.28]]}, {"site": "Mn", "mean": 2.33, "tensor": [[2.34, -0.01, 0.15], [-0.01, 2.34, -0.15], [0, 0, 2.31]]}, {"site": "Sn", "mean": 3.86, "tensor": [[4.07, 0, 0.5], [0, 3.66, 0], [0.58, 0, 3.85]]}, {"site": "O1", "mean": -2.1, "tensor": [[-2.33, -0.15, -0.25], [-0.14, -2.0, 0.03], [-0.28, 0.04, -1.96]]}, {"site": "O2", "mean": -2.12, "tensor": [[-1.9, 0.17, -0.08], [0.17, -2.21, -0.16], [-0.11, -0.12, -2.26]]}]}, "structure": {"cell": {"a": 6.229, "c": 8.743}, "sites": [["Zn", "4a", 0, 0.2292, 0], ["Mn", "4c", 0.2506, 0.2506, 0.375], ["Sn", "4b", 0.5, 0.2383, 0], ["O", "8d", 0.0204, 0.2562, 0.7585], ["O", "8d", 0.259, 0.4763, 0.987]], "relaxed_in": "r²SCAN+U (U = 1.7 eV on Mn)", "starting_structure": "a calculated one from the Open Quantum Materials Database"}, "ground_state": {"method": "r²SCAN+U", "program": "dft", "energy_above_hull_meV_per_atom": 0, "magnetic_order": "antiferromagnetic"}, "notes_on_the_results": {"notes": ["Those differ slightly, which adds to the error of any difference between the runs, and can by itself fail a check.", "The field's k-mesh was a little too coarse. So HSE06's response is corrected by half of the change that PBEsol+U shows from that mesh to a converged one, since HSE06's electronic permittivity changed by about that share in our tests. Uncorrected, the mean electronic permittivity is 3.80."]}, "run_times": {"this_property": ["HSE06 single point (28 atoms, 18 k-points, spin-polarised): 70 s on 16 vCPUs (AMD EPYC).", "HSE06 DFPT permittivity and Born charges with their ground state (28 atoms, 18 k-points, spin-polarised): 19 min on 32 vCPUs (AMD EPYC).", "PBEsol+U single point (28 atoms, 36 k-points, spin-polarised): 32 s on 4 vCPUs (AMD EPYC).", "PBEsol+U single point (28 atoms, 108 k-points, spin-polarised): 23 s on 16 vCPUs (AMD EPYC).", "PBEsol+U single point with band energies, 2 runs (28 atoms, 108 k-points, spin-polarised): 23 s (bands at 4 k-points) and 40 s (bands at 58 k-points) on 16 vCPUs (AMD EPYC).", "PBEsol+U DFPT permittivity and Born charges with their ground state (28 atoms, 18 k-points, spin-polarised): 2.1 min on 16 vCPUs (AMD EPYC).", "PBEsol+U DFPT permittivity and Born charges with their ground state (28 atoms, 64 k-points, further k-points of its own for the field's response, spin-polarised): 4.7 min on 16 vCPUs (AMD EPYC).", "Together these used 13 vCPU-hours."]}}